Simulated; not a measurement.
{"formula": "Y4Sc3", "space_group": "I4/mmm", "property": "magnetic ground state among collinear orders", "method": {"name": "r²SCAN", "program": "dft", "known_error": "On metals with no moment on V to Ni or in an f shell in our tests, it told rightly whether a magnet has a net moment or is an antiferromagnet in 4 of 7, gave moments to 7 of 18 that have no magnetic order, and made weak magnets' moments several times too large. Its competing phases and elements may have used any of our builds. Put on one zero, their energies agreed within 0.13 meV per atom in nine of ten, but about one magnetic run in fifty ended in another state."}, "notes": ["The moments are spins alone, and a site's is that within a sphere whose radius is about 0.4 of its atom's shortest bond.", "A label such as Y1 counts that element's sites, in the structure's order.", "The polarisation is averaged over about 0.1 eV.", "r²SCAN can give a metal moments that are too large, or that the real one lacks, and can choose the wrong order."], "caution": "Some of these results are doubtful; see the notes after them.", "structure": {"cell": {"a": 3.623, "c": 31.838}, "sites": [["Y", "4e", 0, 0, 0.1486], ["Y", "4e", 0, 0, 0.4279], ["Sc", "2a", 0, 0, 0], ["Sc", "4e", 0, 0, 0.2808]], "relaxed_in": "r²SCAN", "starting_structure": "a calculated one from the Alexandria database"}, "values": {"magnetic_order": "ferrimagnetic", "kind_of_order_is_decided_in_this_method": true, "net_moment_μB_per_formula_unit": 0.64, "magnetisation_T": 0.036, "site_moments_μB": {"Y1": [0.03, -0.14], "Y2": [0.13, -0.13], "Sc1": [0.75, -0.75], "Sc2": [0.62, -0.13]}, "spin_polarisation_at_fermi_level_percent": 22, "list_of_orders": [{"order": "the ground state's order", "energy_meV_per_magnetic_atom": -14.6}, {"order": "parallel spins (0.7 μB on Sc)", "energy_meV_per_magnetic_atom": 0}, {"order": "spins opposed in none of the Sc1–Sc1 pairs at 3.59 Å, all of the Sc2–Y1 pairs at 4.40 Å, all of the Sc1–Y1 pairs at 4.76 Å and none of the Y1–Y1 pairs at 7.18 Å (0.5 μB on only half of the Y)", "energy_meV_per_magnetic_atom": 8.1}]}, "ground_state": {"method": "r²SCAN", "program": "dft", "energy_above_hull_meV_per_atom": 79}, "notes_on_the_results": {"notes": ["By their coarse meshes of k-points, the list's energies can be several meV off.", "Spins are parallel out to 8.10 Å, and opposed in all of the Sc1–Sc2 pairs at 8.94 Å and in none at 9.03 Å.", "This is the lowest state found from eight collinear starts. The list's distances and energies, per magnetic atom, are from rougher runs with fewer k-points, on the structure relaxed from parallel spins. With the two compared states relaxed and with the full k-points, this state lies 23 meV per magnetic atom below parallel spins. The list leaves out further states, from +36 up. The atoms that count as magnetic here are 2/3 of the Sc.", "In its magnetic order, a distortion shifts atoms by up to 0.06 Å, which is averaged out in the structure that is given."]}}